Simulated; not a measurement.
{"formula": "K4Cu3(HAsO4)2(AsO4)2", "space_group": "P2_1/c", "property": "effective masses", "method": {"name": "r²SCAN without spin–orbit coupling or phonons, as the bare bands' conductivity masses, averaged over each edge's carriers at 300 K", "program": "The DFT code and BoltzTraP2 26.3.1"}, "notes": ["A carrier's mass is the harmonic mean over directions.", "The distance to the next band is the least at one k-point, among the states within 0.1 eV of the edge.", "The moments are held in their order, which a real crystal may have lost at 300 K. Another order, even of nearly the same energy, can halve or double a heavy mass.", "Values are capped at 50 mₑ. A heavier mass is only rough, and the interpolation's noise can make it far too light.", "Coordinates of k are in the reciprocal axes of the conventional cell.", "The remaining notes are on the crystal's structure and ground state.", "r²SCAN can choose the wrong magnetic order, or give one to a crystal that really has none."], "caution": "Some of these results are doubtful; see the notes after them.", "values": {"electron_mass_mₑ": "over 50", "electron_masses_by_direction_mₑ": {"at 2° from c": 28, "along b": "over 50", "at 2° from the normal to the bc plane": "over 50"}, "electron_density_of_states_mass_mₑ": 14, "effective_density_of_conduction_states_at_300_K_per_cm3": 1.3e+21, "conduction_bottom_at": "zone-boundary point k = (0.5, 0, 0)", "distance_to_the_next_conduction_band_of_its_spin_eV": 0.04, "hole_mass_mₑ": 37, "hole_masses_by_direction_mₑ": {"at 5° from [10−1]": 29, "at 7° from [101]": 38, "along b": 49}, "hole_density_of_states_mass_mₑ": 12, "effective_density_of_valence_states_at_300_K_per_cm3": 1.1e+21, "valence_top_at": "zone-boundary point k = (0.5, 0, −0.5)", "distance_to_the_next_valence_band_of_its_spin_eV": 0.01}, "structure": {"cell": {"a": 9.426, "b": 10.077, "c": 9.638, "beta": 118.25}, "sites": [["K", "4e", 0.2614, 0.0054, 0.8208], ["K", "4e", 0.4034, 0.1236, 0.3382], ["Cu", "2a", 0, 0, 0], ["Cu", "4e", 0.1182, 0.6574, 0.8783], ["H", "4e", 0.3785, 0.1995, 0.6206], ["As", "4e", 0.1007, 0.2081, 0.4549], ["As", "4e", 0.3158, 0.6673, 0.6884], ["O", "4e", 0.0056, 0.1486, 0.8578], ["O", "4e", 0.0558, 0.0757, 0.3411], ["O", "4e", 0.0844, 0.1971, 0.6216], ["O", "4e", 0.2162, 0.5389, 0.5667], ["O", "4e", 0.2483, 0.681, 0.1081], ["O", "4e", 0.3016, 0.251, 0.5194], ["O", "4e", 0.317, 0.6539, 0.8651], ["O", "4e", 0.492, 0.1408, 0.7726]], "relaxed_in": "r²SCAN", "starting_structure": "a calculated one from the Materials Project"}, "ground_state": {"method": "r²SCAN", "program": "dft", "energy_above_hull_meV_per_atom": 0, "magnetic_order": "antiferromagnetic"}, "notes_on_the_results": {"notes": ["Electrons, whose edge lies at the zone-boundary point k = (0.5, 0, 0): 28.2 mₑ at 2° from c, 84 along b and 270 at 2° from the normal to the bc plane, with a harmonic mean of 59. Their density-of-states mass, with all bands and valleys, is 14.1 mₑ. At the edge's own wavevector, the next band of its spin lies 0.12 eV higher. Among the states within 0.1 eV of the edge, that vertical distance falls to about 0.04 eV.", "The gap of these bands, 1.83 eV, is well under HSE06's, 4.16, but HSE06 can overstate the gaps of such compounds, so either may be the nearer.", "The remaining notes are on the crystal's structure and ground state.", "Without a U, the gap in r²SCAN of a compound with moments on an open d shell can be several times too narrow."], "on_the_method": {"known_error": "We have no test on magnets or on bands as narrow as its electrons' and holes', whose masses depend strongly on the functional, and whose real carriers often hop as small polarons."}}, "run_times": {"this_property": ["r²SCAN single point with band energies, 7 runs (58 atoms, 48 k-points, spin-polarised): from 54 s (bands at 1 k-point) to 13 min (bands at 160 k-points) on 16 vCPUs, summing to 37 min.", "BoltzTraP2, band interpolation and Boltzmann transport (58 atoms, 22 bands, 161 irreducible k-points): 5 s on 4 vCPUs (AMD EPYC).", "Together these used 9.8 vCPU-hours."]}}